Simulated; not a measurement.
{"formula": "YPO4", "space_group": "I4_1/amd", "property": "each d shell's own U and V, and the gap and moments with them", "method": {"name": "linear response for U and V, starting from the crystal as relaxed in r²SCAN", "program": "dft", "settings": {"element": "Y"}, "run_in": "PBEsol+U+V", "as_run": ["The DFT code calculated U and V by linear response in PBEsol, without spin and with no atom moved, and repeated that until they were self-consistent."], "by_quantity": ["band gap: PBEsol with its own U and V"], "in_general": "U, the repulsion within a d shell, and V, that with the ligands' p shells, come from their occupations' response to shifted levels, self-consistently in PBEsol, on the ground state's structure and magnetic order. A U belongs to its functional and orbitals, here the 2+ ions'. Gaps missed measured ones by 0.7 eV on average. A 3d oxide's valence top can be falsely O p, as in LiCoO₂. The DFT code calculates the states, their responses and each U and V. Our own scripts take means, gaps and orbitals' shares from its outputs, and the middle of any V that it gives only as a range.", "caveats": ["U and V are calculated, but the orbitals on which they act were chosen here partly for giving gaps nearer to some measured ones, perhaps including this crystal's."]}, "notes": ["The DFT code calculated U and V by linear response in PBEsol, without spin and with no atom moved, and repeated that until they were self-consistent."], "structure": {"origin_choice": 2, "cell": {"a": 6.904, "c": 6.026}, "sites": [["Y", "4a", 0, 0.75, 0.125], ["P", "4b", 0, 0.25, 0.375], ["O", "16h", 0, 0.0754, 0.2157]], "relaxed_in": "r²SCAN", "starting_structure": "a measured one from the Crystallography Open Database"}, "values": {"mean_U_by_linear_response_in_eV": 2.97, "mean_V_to_the_ligands_by_linear_response_in_eV": 0.85, "band_gap_by_PBEsol+U+V_in_eV": 6.09, "largest_moment_of_an_atom_by_PBEsol+U+V_in_μB": 0, "d_share_of_the_valence-band_top_by_PBEsol+U+V_in_%": 0}, "notes_on_the_results": {"notes": ["U: Y 2.97 eV. V: Y–O 0.99 eV at 2.31 Å and 0.70 eV at 2.38 Å.", "Raising the d levels of one Y atom drives electrons out of its shell at 0.161 per eV with the potential held, and at 0.115 once the other electrons have responded. U is roughly the difference of those two rates' reciprocals.", "Occupations of the natural d orbitals, out of 1: Y, 1.17 electrons, 0.15, 0.12 × 3, 0.07 of each spin.", "Band gap: U and V give 6.09 eV, the same U alone gives 6.04 eV, and plain PBEsol gives 5.86 eV.", "Within 0.3 eV of the k-mesh's band edges, the valence band is 99% O p, and the conduction band 5% Y d and 93% other orbitals. Here d is counted on the 2+ ions' orbitals, and the other orbitals are all the rest, such as s bands and the other cations' empty shells."]}, "run_times": {"this_calculation": ["PBEsol+U+V self-consistent Hubbard parameters by DFPT with ground states and bands (12 atoms, 2×2×2 k-mesh, 4-point q-mesh): 85 s on 4 vCPUs (Intel Xeon)."]}}